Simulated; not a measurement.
{"material": "V(110) on Y₂SiO₅(001) (X2 oxyorthosilicate structure)", "family": "metal films on oxides and halides", "design": {"metal": "V(110)", "substrate": "Y2SiO5(001)"}, "interface": "V(110) on Y₂SiO₅(001) (X2 oxyorthosilicate structure)", "metal_structure": "bcc", "model": "A clean film on a clean face, at 0 K. It is strained to a common cell with at least six of its atoms to a layer, and never to a smaller one or a multiple of that, even where the two lattices match, so it usually meets the face at many different sites. The work of adhesion is the work to part them, or twice the metal's surface energy if that is less. The contact angle follows from it by the Young–Dupré equation.", "method": "r²SCAN+rVV10 with PAW at 450 eV, in the DFT code. The learned potential PET-MAD searched for the face's reconstruction and the film's placing, and DFT relaxed the lowest that it found, with the ceramic's lower half held and the film's outer layers rigid. There is no dipole correction. Each material's crystal and surface energy, and an insulator's band edges, were calculated once beforehand, and aren't among this design's timed runs.", "check_against_measurements": {"summary": "The work of adhesion was compared with published wetting, mostly read at second hand (Harding 1970, Ogino 1973, Li 1992, Gladkikh 2015, and others). Nearly all is of liquid drops, whose works were divided by 0.78, the median ratio of the liquids' measured tensions to the calculated surface energies. On 46 pairs, changes were 0.73 J/m² off, against 0.84 for predicting none, but changes of substrate alone were no better than predicting none, and Fe, Co and Ni on silica came out about 1 J/m² too low. So the least change is supported only for a change of metal. A single contact angle, fitted to all pairs, does better, at 0.60. Pairs that reacted in the laboratory were left out, though some are allowed here, such as Ti on MgO. The angle was not scored, and the height and the barrier are unchecked. Three pairs that were found later, on Y₂O₃ and BaTiO₃, were missed by 0.4 to 0.6 J/m², and leave those figures nearly as they are. Only 16 of the listed crystals were compared, so the rest are unchecked, as are films of Sb, Bi and compounds.", "properties": {"work of adhesion": {"bar": "missed, with an error in a change of 0.73 J/m² where at most 0.45 was allowed, and 73% of signs right where 80% were needed", "least_change_taken_as_resolved": "0.8 J/m²"}}, "failed": {"a work of adhesion's change between two substrates": "an error in a change of 0.68 J/m², against a bar of 0.45 and 0.60 for predicting no change"}}, "work_of_adhesion_J_per_m2": 1.64, "work_to_part_J_per_m2": 1.64, "work_to_part_before_sides_relax_J_per_m2": 2.65, "work_to_part_by_PET_MAD_J_per_m2": 1.3, "given_back_as_sides_relax_J_per_m2": {"film": 0.28, "ceramic": 0.73}, "contact_angle_degrees": 116, "metal_surface_energy_J_per_m2": 2.92, "ceramic_surface_energy_mean_of_both_faces_J_per_m2": 1.57, "first_layer_above_highest_ceramic_atom_angstrom": 1.45, "first_layer_to_nearest_ceramic_atom": {"V–Y": {"least_angstrom": 2.61, "mean_angstrom": 3.31, "film_atoms": 15, "film_atoms_near_the_least": 3, "near_means_within_angstrom": 0.35}, "V–O": {"least_angstrom": 1.88, "mean_angstrom": 2.62, "film_atoms": 15, "film_atoms_near_the_least": 5, "near_means_within_angstrom": 0.35}, "V–Si": {"least_angstrom": 3.02, "mean_angstrom": 4.1, "film_atoms": 15, "film_atoms_near_the_least": 3, "near_means_within_angstrom": 0.35}}, "in_the_top_angstrom_of_a_cell_of_the_bare_face": "4 O and 1 Y", "area_angstrom2": 96.4, "film_principal_strains": [0.0395, -0.0127], "angle_as_laid_between_film_shortest_in_plane_bond_and_face_shortest_repeat_degrees": 47.1, "k_mesh": [3, 2, 1], "electron_barrier_with_HSE06_edges_eV": 2.13, "ceramic_HSE06_gap_on_its_mesh_eV": 6.59, "barrier_range_over_the_middle_atoms_eV": 1.12, "barrier_definition": "The bulk's HSE06 conduction edge, lined up on the electrostatic potential at the slab's middle atoms, less the slab's r²SCAN+rVV10 Fermi level. The range is the span of those atoms' line-ups. That span is between single sites of a thin, relaxed slab, and isn't the mean's error. In 173 test designs the innermost atoms alone moved the mean by at most about 0.25 eV.", "bulk_HSE06_and_r2SCAN_edges_seconds_on_16_CPUs": 223, "crystals": ["Y₂SiO₅ is indexed in C2/c, with a = 14.403 Å, b = 6.693 Å, c = 10.373 Å, β = 122.2°, as DFT relaxed it. It started from the Crystallography Open Database's entry 1542007, which PET-MAD relaxed first."], "structure_relaxed_by_PET_MAD": {"cell_angstrom": [[-5.12, -6.069, 0.0], [10.761, -6.069, 0.0], [0.0, 0.0, 26.864]], "elements": ["Y", "Y", "O", "O", "O", "O", "O", "O", "Y", "Y", "O", "O", "O", "O", "Si", "Si", "Si", "Si", "O", "O", "O", "O", "Y", "Y", "O", "O", "O", "O", "O", "O", "Y", "Y", "Y", "Y", "O", "O", "O", "O", "O", "O", "Y", "Y", "O", "O", "O", "O", "Si", "Si", "Si", "Si", "O", "O", "O", "O", "Y", "Y", "O", "O", "O", "O", "O", "O", "Y", "Y", "V", "V", "V", "V", "V", "V", "V", "V", "V", "V", "V", "V", "V", "V", "V", "V", "V", "V", "V", "V", "V", "V", "V", "V", "V", "V", "V", "V", "V", "V", "V", "V", "V", "V", "V", "V", "V", "V", "V", "V", "V", "V", "V", "V", "V", "V", "V", "V", "V", "V", "V", "V", "V", "V", "V", "V", "V", "V", "V", "V"], "positions_angstrom": [[4.06, -7.128, 5.669], [1.24, -1.059, 5.669], [9.755, -6.316, 5.5], [1.814, -6.316, 5.5], [4.985, -9.04, 5.752], [2.164, -2.97, 5.752], [-3.149, -5.138, 6.25], [4.792, -5.138, 6.25], [0.795, -4.426, 6.514], [3.616, -10.495, 6.514], [7.777, -7.99, 6.462], [-0.164, -7.99, 6.462], [-0.293, -2.395, 6.711], [2.528, -8.464, 6.711], [9.219, -7.388, 6.63], [1.278, -7.388, 6.63], [-2.506, -5.522, 7.696], [5.435, -5.522, 7.696], [5.044, -7.14, 7.769], [-2.897, -7.14, 7.769], [-0.93, -5.231, 7.824], [7.011, -5.231, 7.824], [6.379, -9.077, 7.683], [3.559, -3.008, 7.683], [9.441, -6.542, 8.027], [1.5, -6.542, 8.027], [1.505, -3.737, 8.432], [4.325, -9.806, 8.432], [-3.4, -4.798, 8.832], [4.541, -4.798, 8.832], [0.383, -1.705, 9.018], [3.204, -7.774, 9.018], [0.462, -5.266, 9.625], [8.467, -5.244, 9.617], [7.094, -8.321, 9.644], [-0.938, -8.31, 9.754], [-0.73, -3.259, 10.431], [2.219, -9.371, 10.24], [10.459, -6.153, 10.491], [2.196, -6.756, 10.942], [-2.779, -3.975, 10.877], [5.31, -3.932, 10.874], [4.677, -7.884, 10.766], [1.778, -1.821, 10.923], [-1.451, -5.975, 10.917], [6.569, -5.976, 10.816], [6.248, -7.593, 10.813], [-1.764, -7.616, 10.961], [2.502, -5.634, 12.088], [5.261, -11.72, 12.021], [1.221, -4.653, 11.778], [3.95, -10.738, 11.948], [-4.155, -4.991, 12.623], [3.944, -5.029, 12.19], [0.35, -2.685, 12.389], [3.144, -8.692, 12.197], [7.003, -8.17, 12.148], [-0.981, -8.129, 12.325], [-1.343, -4.174, 13.67], [6.542, -3.875, 12.942], [9.806, -6.945, 12.883], [2.089, -6.335, 13.562], [-0.294, -6.061, 12.903], [7.505, -6.076, 12.933], [0.703, -6.795, 15.353], [-1.091, -8.573, 14.697], [1.465, -9.589, 14.777], [4.077, -10.223, 15.2], [6.498, -11.054, 14.705], [8.918, -11.747, 15.209], [-2.778, -10.703, 14.99], [-0.192, -11.454, 15.115], [2.342, -12.281, 15.539], [4.843, -13.002, 14.911], [7.335, -13.862, 15.207], [3.193, -7.443, 15.096], [5.678, -8.189, 15.037], [3.234, -15.098, 14.968], [5.663, -15.9, 15.226], [0.318, -5.202, 17.177], [-1.39, -7.238, 17.133], [1.122, -8.072, 17.132], [3.634, -8.836, 17.117], [6.113, -9.618, 17.05], [8.594, -10.434, 17.092], [-3.059, -9.247, 17.111], [-0.613, -10.058, 17.02], [1.884, -10.806, 17.197], [4.454, -11.643, 17.146], [6.909, -12.454, 17.102], [-2.29, -12.069, 17.092], [0.183, -12.894, 17.121], [2.743, -13.749, 17.184], [5.232, -14.48, 17.136], [0.734, -6.61, 19.26], [-0.973, -8.634, 19.26], [1.52, -9.443, 19.26], [4.014, -10.252, 19.26], [6.508, -11.061, 19.26], [9.001, -11.871, 19.26], [-2.68, -10.657, 19.26], [-0.186, -11.466, 19.26], [2.307, -12.275, 19.26], [4.801, -13.084, 19.26], [7.294, -13.894, 19.26], [3.227, -7.42, 19.26], [5.721, -8.229, 19.26], [3.094, -15.108, 19.26], [5.588, -15.917, 19.26], [0.34, -5.194, 21.364], [-1.367, -7.217, 21.364], [1.127, -8.027, 21.364], [3.62, -8.836, 21.364], [6.114, -9.645, 21.364], [8.608, -10.454, 21.364], [-3.074, -9.24, 21.364], [-0.58, -10.05, 21.364], [1.914, -10.859, 21.364], [4.407, -11.668, 21.364], [6.901, -12.478, 21.364], [-2.287, -12.073, 21.364], [0.207, -12.882, 21.364], [2.7, -13.691, 21.364], [5.194, -14.501, 21.364]]}, "structure_relaxed_by_DFT": {"cell_angstrom": [[-5.12, -6.069, 0.0], [10.761, -6.069, 0.0], [0.0, 0.0, 26.864]], "elements": ["Y", "Y", "O", "O", "O", "O", "O", "O", "Y", "Y", "O", "O", "O", "O", "Si", "Si", "Si", "Si", "O", "O", "O", "O", "Y", "Y", "O", "O", "O", "O", "O", "O", "Y", "Y", "Y", "Y", "O", "O", "O", "O", "O", "O", "Y", "Y", "O", "O", "O", "O", "Si", "Si", "Si", "Si", "O", "O", "O", "O", "Y", "Y", "O", "O", "O", "O", "O", "O", "Y", "Y", "V", "V", "V", "V", "V", "V", "V", "V", "V", "V", "V", "V", "V", "V", "V", "V", "V", "V", "V", "V", "V", "V", "V", "V", "V", "V", "V", "V", "V", "V", "V", "V", "V", "V", "V", "V", "V", "V", "V", "V", "V", "V", "V", "V", "V", "V", "V", "V", "V", "V", "V", "V", "V", "V", "V", "V", "V", "V", "V", "V"], "positions_angstrom": [[4.06, -7.128, 5.669], [1.24, -1.059, 5.669], [9.755, -6.316, 5.5], [1.814, -6.316, 5.5], [4.985, -9.04, 5.752], [2.164, -2.97, 5.752], [-3.149, -5.138, 6.25], [4.792, -5.138, 6.25], [0.795, -4.426, 6.514], [3.616, -10.495, 6.514], [7.777, -7.99, 6.462], [-0.164, -7.99, 6.462], [-0.293, -2.395, 6.711], [2.528, -8.464, 6.711], [9.219, -7.388, 6.63], [1.278, -7.388, 6.63], [-2.506, -5.522, 7.696], [5.435, -5.522, 7.696], [5.044, -7.14, 7.769], [-2.897, -7.14, 7.769], [-0.93, -5.231, 7.824], [7.011, -5.231, 7.824], [6.379, -9.077, 7.683], [3.559, -3.008, 7.683], [9.441, -6.542, 8.027], [1.5, -6.542, 8.027], [1.505, -3.737, 8.432], [4.325, -9.806, 8.432], [-3.4, -4.798, 8.832], [4.541, -4.798, 8.832], [0.383, -1.705, 9.018], [3.204, -7.774, 9.018], [0.452, -5.28, 9.63], [8.455, -5.246, 9.623], [7.127, -8.281, 9.598], [-0.872, -8.199, 9.6], [-0.708, -3.247, 10.419], [2.243, -9.376, 10.225], [10.464, -6.169, 10.467], [2.188, -6.796, 10.953], [-2.754, -3.945, 10.881], [5.317, -3.875, 10.881], [4.707, -7.915, 10.729], [1.835, -1.853, 10.844], [-1.463, -5.93, 10.897], [6.562, -5.963, 10.825], [6.274, -7.58, 10.783], [-1.715, -7.573, 10.833], [2.494, -5.65, 12.086], [5.254, -11.734, 11.994], [1.17, -4.718, 11.793], [3.941, -10.761, 11.922], [-4.173, -4.991, 12.608], [3.921, -5.017, 12.081], [0.417, -2.699, 12.363], [3.177, -8.693, 12.19], [7.055, -8.177, 12.094], [-0.857, -8.138, 12.102], [-1.283, -4.179, 13.679], [6.593, -3.87, 12.958], [9.833, -6.97, 12.86], [2.144, -6.347, 13.581], [-0.302, -6.164, 12.936], [7.486, -6.087, 12.949], [0.806, -6.743, 15.39], [-1.016, -8.633, 15.136], [1.467, -9.639, 14.812], [4.103, -10.235, 15.228], [6.485, -11.097, 14.676], [8.904, -11.784, 15.274], [-2.756, -10.748, 15.047], [-0.117, -11.506, 15.201], [2.445, -12.326, 15.549], [4.946, -12.994, 14.878], [7.3, -13.898, 15.225], [3.294, -7.488, 15.15], [5.735, -8.206, 15.124], [3.275, -15.125, 14.995], [5.72, -15.927, 15.202], [0.364, -5.22, 17.179], [-1.383, -7.242, 17.148], [1.155, -8.076, 17.16], [3.686, -8.873, 17.157], [6.145, -9.659, 17.071], [8.613, -10.438, 17.116], [-3.048, -9.25, 17.145], [-0.57, -10.07, 17.115], [1.927, -10.864, 17.207], [4.501, -11.664, 17.17], [6.914, -12.484, 17.126], [-2.243, -12.083, 17.127], [0.221, -12.922, 17.14], [2.769, -13.781, 17.189], [5.252, -14.49, 17.124], [0.759, -6.624, 19.195], [-0.948, -8.647, 19.195], [1.546, -9.456, 19.195], [4.039, -10.265, 19.195], [6.533, -11.074, 19.195], [9.026, -11.884, 19.195], [-2.655, -10.67, 19.195], [-0.161, -11.479, 19.195], [2.332, -12.288, 19.195], [4.826, -13.098, 19.195], [7.32, -13.907, 19.195], [3.252, -7.433, 19.195], [5.746, -8.242, 19.195], [3.119, -15.121, 19.195], [5.613, -15.93, 19.195], [0.365, -5.207, 21.299], [-1.341, -7.23, 21.299], [1.152, -8.04, 21.299], [3.646, -8.849, 21.299], [6.139, -9.658, 21.299], [8.633, -10.468, 21.299], [-3.048, -9.254, 21.299], [-0.555, -10.063, 21.299], [1.939, -10.872, 21.299], [4.432, -11.681, 21.299], [6.926, -12.491, 21.299], [-2.262, -12.086, 21.299], [0.232, -12.895, 21.299], [2.726, -13.704, 21.299], [5.219, -14.514, 21.299]]}, "notes_on_the_results": {"warnings": ["The ceramic's top, from which the height is taken, is at its highest O, and 0.52 Å above the bare face's. Of the atoms in its outer 1 Å, 3 of 8 O have risen by 0.39 to 0.77 Å, 1 of 4 Y has risen by 0.20 Å and 4 of 8 O have sunk by 0.14 to 0.30 Å. The rest have kept their heights within 0.1 Å."]}, "run_times": ["search of a film's placings with PET-MAD (124 atoms): 109 s on 16 vCPUs (AMD EPYC).", "r²SCAN+rVV10 relaxation of a slab, 5 runs (60 to 124 atoms): 42 to 446 s each on 16 vCPUs (AMD EPYC, Intel Xeon).", "r²SCAN+rVV10 levels of a slab (124 atoms): 63 s on 16 vCPUs (Intel Xeon)."]}